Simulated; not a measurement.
{"formula": "LaYAgZn", "space_group": "F-43m", "property": "relaxed structure and formation energy", "method": {"name": "r²SCAN", "program": "dft", "known_error": "On alloys and other crystals with few anions or none in our tests, it missed measured formation enthalpies by 0.05 eV per atom and volumes by 1.5% on average. Its competing phases and elements may have used any of our builds. Put on one zero, their energies agreed within 0.13 meV per atom in nine of ten, but about one magnetic run in fifty ended in another state."}, "notes": ["A learned potential took the relaxation's first steps, and DFT finished it. No distortion of lower symmetry was looked for, except any that an order of spins or orbitals brings, so the crystal may be unstable against one.", "The hull is built from a list of measured and predicted phases of these elements, in the same method. Most of those were relaxed by a learned potential and then loosely by DFT, which in a few left the potential's cell as it was.", "In our tests the cohesive energies of 22 transition metals missed by 0.4 eV per atom on average, and a compound carries its elements' errors in proportion.", "The states at the Fermi level are averaged over about 0.1 eV.", "Our list of phases has no other structure of this formula, so none was compared."], "values": {"formation_energy_eV_per_atom": -0.295, "energy_above_hull_meV_per_atom": 35, "cohesive_energy_eV_per_atom": 3.39, "band_gap_eV": 0.0, "states_at_fermi_level_per_eV_per_atom": 0.67, "unenhanced_sommerfeld_coefficient_mJ_per_K2_per_mol_of_atoms": 1.59, "density_g_per_cm3": 6.56, "volume_Å3_per_atom": 25.39, "magnetic_order": "none", "dimensions_of_bonding": 3, "is_polar": false, "nearest_neighbours_Å": {"La–Ag": 3.21, "Y–Zn": 3.21}, "neighbours": {"La": "4 Ag at 3.21 Å, 4 Zn at 3.21 Å and 6 Y at 3.70 Å", "Y": "4 Zn at 3.21 Å, 4 Ag at 3.21 Å and 6 La at 3.70 Å", "Ag": "4 La at 3.21 Å and 4 Y at 3.21 Å", "Zn": "4 Y at 3.21 Å and 4 La at 3.21 Å"}, "shortest_distances_of_other_pairs_Å": {"Ag–Zn": 3.7}, "lowest_mixture_of_other_formulas": [{"formula": "La3AgZn2", "space_group": "P4/mmm", "share_of_atoms": 0.5, "formation_energy_eV_per_atom": -0.312, "structure_is_from": "Alexandria"}, {"formula": "Y3Ag2Zn", "space_group": "P4/mmm", "share_of_atoms": 0.5, "formation_energy_eV_per_atom": -0.349, "structure_is_from": "Alexandria"}], "energy_above_that_mixture_meV_per_atom": 35}, "structure": {"cell": {"a": 7.406}, "sites": [["La", "4a", 0, 0, 0], ["Y", "4b", 0.5, 0.5, 0.5], ["Ag", "4c", 0.25, 0.25, 0.25], ["Zn", "4d", 0.75, 0.75, 0.75]], "relaxed_in": "r²SCAN", "before_relaxation": {"source": "a calculated one from the Alexandria database", "space_group": "F-43m", "cell": {"a": 7.43}, "sites": [["La", "4a", 0, 0, 0], ["Y", "4b", 0.5, 0.5, 0.5], ["Ag", "4c", 0.25, 0.25, 0.25], ["Zn", "4d", 0.75, 0.75, 0.75]]}}, "notes_on_the_results": {"notes": ["The formation energy is relative to double hcp La, hcp Y (ferromagnetic in r²SCAN, unlike the real metal; the moments lower that metal by about 40 meV per Y atom), fcc Ag and hcp Zn.", "No lower state came from starting with parallel or opposed spins."]}, "run_times": {"relaxation_and_ground_state": ["The learned potential PET-MAD, first guess at the structure, which DFT may not use (4 atoms): 12 s on 4 vCPUs (AMD EPYC).", "r²SCAN single point, 9 runs: from 4 s (4 atoms, 432 k-points, light settings) to 24 s (8 atoms, 216 k-points, spin-polarised, light settings) on 4 vCPUs (AMD EPYC), summing to 90 s.", "r²SCAN relaxation, 2 runs (4 atoms, 4 steps): 7 s (7×7×7 k-mesh) and 20 s (13×13×13 k-mesh) on 4 vCPUs (AMD EPYC).", "r²SCAN single point with band energies (4 atoms, 432 k-points, bands at 83 k-points): 9 s on 4 vCPUs (AMD EPYC).", "Together these used 9.2 vCPU-minutes."]}}